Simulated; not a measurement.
{"formula": "C34H18O20Sr5", "space_group": "P-1", "property": "band gap", "method": {"name": "HSE06, without phonons or spin–orbit coupling, but for the values that name the coupling", "program": "dft", "known_error": "In our tests on crystals other than halides to which it gave 4 to 6 eV, HSE06 missed 14 measured band gaps by 0.4 eV on average, nearly always too narrow, and 28 edges of absorption by as much, either way."}, "notes": ["Coordinates of k are in the reciprocal axes of the conventional cell."], "structure": {"cell": {"a": 6.954, "b": 10.148, "c": 12.322, "alpha": 91.33, "beta": 89.66, "gamma": 104.2}, "sites": [["Sr", "1a", 0, 0, 0], ["Sr", "2i", 0.1247, 0.3787, 0.1169], ["Sr", "2i", 0.4315, 0.7898, 0.0553], ["H", "2i", -0.0242, 0.1832, 0.6701], ["H", "2i", 0.0758, 0.3114, 0.4973], ["H", "2i", 0.1111, 0.8757, 0.6317], ["H", "2i", 0.1901, 0.1529, 0.3756], ["H", "2i", 0.2644, 0.8266, 0.4574], ["H", "2i", 0.3052, 0.5359, 0.5063], ["H", "2i", 0.3699, 0.6419, 0.3557], ["H", "2i", 0.4303, 0.641, 0.6842], ["H", "2i", 0.3846, 0.1855, 0.5471], ["C", "2i", 0.0724, 0.285, 0.6711], ["C", "2i", 0.0831, 0.2616, 0.8699], ["C", "2i", 0.1298, 0.3547, 0.5759], ["C", "2i", 0.1406, 0.344, 0.7714], ["C", "2i", 0.2594, 0.4827, 0.5807], ["C", "2i", 0.2649, 0.8706, 0.6285], ["C", "2i", 0.2681, 0.4745, 0.7765], ["C", "2i", 0.2797, 0.92, 0.8279], ["C", "2i", 0.2963, 0.5719, 0.2898], ["C", "2i", 0.31, 0.1015, 0.1758], ["C", "2i", 0.3273, 0.5507, 0.8817], ["C", "2i", 0.3288, 0.5417, 0.6803], ["C", "2i", 0.3508, 0.8426, 0.5315], ["C", "2i", 0.3418, 0.1439, 0.3763], ["C", "2i", 0.3757, 0.892, 0.7238], ["C", "2i", 0.4262, 0.1151, 0.2782], ["C", "2i", 0.4519, 0.1642, 0.4712], ["O", "2i", 0.0888, 0.8146, 0.1245], ["O", "2i", 0.1521, 0.1408, 0.1759], ["O", "2i", 0.1918, 0.5473, 0.9528], ["O", "2i", 0.1948, 0.457, 0.3138], ["O", "2i", 0.205, 0.8214, 0.8887], ["O", "2i", 0.2115, 0.2677, 0.9442], ["O", "2i", 0.2736, 0.0406, 0.848], ["O", "2i", 0.3235, 0.6153, 0.1938], ["O", "2i", 0.3738, 0.0515, 0.091], ["O", "2i", 0.5008, 0.6222, 0.8942]], "relaxed_in": "r²SCAN+rVV10", "starting_structure": "a measured one from the Crystallography Open Database"}, "values": {"band_gap_eV": 4.66, "gap_type": "direct", "valence_top_at": "zone-boundary point k = (0, 0, 0.5)", "conduction_bottom_at": "zone-boundary point k = (0, 0, 0.5)", "least_direct_gap_eV": 4.66, "band_gap_with_spin_orbit_eV": 4.66}, "ground_state": {"method": "r²SCAN+rVV10", "program": "dft", "energy_above_hull_meV_per_atom": 165, "band_gap_eV": 3.79, "magnetic_order": "none"}, "notes_on_the_results": {"notes": ["The conduction bands are as low at the zone-boundary point k = (0.5, −0.5, 0), to within 0.01 eV.", "Spin–orbit coupling doesn't change the gap in r²SCAN on this structure, and so is taken not to change HSE06's."]}, "run_times": {"this_property": ["HSE06 single point with band energies (77 atoms, 8 k-points, bands at 7 k-points): 50 s on 32 vCPUs (AMD EPYC).", "r²SCAN single point, 2 runs (77 atoms): 12 s (12 k-points) and 54 s (60 k-points) on 16 vCPUs (AMD EPYC).", "r²SCAN single point with band energies, 3 runs (77 atoms, 12 k-points): from 25 s (bands at 30 k-points) to 53 s (bands at 83 k-points) on 16 vCPUs (AMD EPYC), summing to 1.8 min.", "r²SCAN+SOC single point with band energies (77 atoms, 12 k-points, with a search for the band edges over many further k-points): 78 s on 16 vCPUs (AMD EPYC).", "Together these used 94 vCPU-minutes.", "Of these, the runs added for a study of the band edges with spin–orbit coupling (methods run: r²SCAN, r²SCAN+SOC) used 67 vCPU-minutes.", "A calculation may also rest on runs that weren't added for it."]}}